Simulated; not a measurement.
{"formula": "Rh3Zn2Sn", "space_group": "P-3m1", "property": "orbital make-up of the electronic states", "method": {"name": "r²SCAN, with Löwdin's projections of the states", "program": "our DFT code", "known_error": "In our tests on 61 crystals, our DFT code and VASP agreed within 0.05 eV on a centre and 1 point on a share nine times in ten, but another choice of orbitals often changes a share by 10 to 60% of itself, and typically moves a centre by 0.1 eV, or by 0.3 for an early metal's d and 0.7 for a metal's p."}, "notes": ["Our DFT code projects the states on free atoms' orbitals, made orthogonal by Löwdin's method, and our own script averages over energy, so counts and shares are approximate.", "A shell's centre is the mean energy of the middle 80% of its filled states, over all its element's atoms, and its marks are the means around their 10% and 90% points. Its count includes its share of the bonds, so a formally empty shell has one too.", "In our tests against measurement (in arXiv:1505.05245 and arXiv:2007.11150), r²SCAN put the d states of Zn and Cd 1.6 to 3.2 eV too high.", "Energies are from the Fermi level, and states are counted down to −12 eV, or −17 for Zn 3d, Sn 5s and Sn 5p. A shell may have gaps between its marks, so its centre is a mean and needn't be a level. Weight in a distant band can pull a mark far out, and the centre too.", "Densities of states are of both spins, and are converged to about 5%, except beside narrow peaks and in dips. Those at the Fermi level are averaged over about 0.1 eV, so beside a steep edge they take in its tail.", "The rest of the states lies in shells that aren't named, such as most elements' outer s, or in no orbital, as between the atoms. Most metals' empty p shells aren't projected on, so their neighbours' counts and shares take in part of that weight.", "These states are calculated without spin–orbit coupling, which would split Sn 5p."], "values": {"filled_shells": {"Rh 4d": {"electrons_per_atom": 8.7, "centre_eV": -2.45, "lower_mark_eV": -5.0, "upper_mark_eV": -1.0}, "Zn 3d": {"electrons_per_atom": 10.0, "centre_eV": -7.17, "lower_mark_eV": -7.5, "upper_mark_eV": -6.4}, "Sn 5s": {"electrons_per_atom": 1.3, "centre_eV": -8.73, "lower_mark_eV": -10.1, "upper_mark_eV": -4.3}, "Sn 5p": {"electrons_per_atom": 2.8, "centre_eV": -4.41, "lower_mark_eV": -7.1, "upper_mark_eV": -1.6}}, "states_at_the_fermi_level_per_eV_per_atom": 0.23, "mean_states_per_eV_per_atom_in_ranges_from_the_fermi_level": {"−1.5 to 0 eV": 0.87, "−0.3 to 0 eV": 0.28, "0 to 0.3 eV": 0.16, "0 to 1.5 eV": 0.35}, "shares_at_the_fermi_level_percent": {"Rh 4d": 76, "Sn 5p": 8, "Sn 5s": 2, "Zn 3d": 1, "the rest": 13}, "states_at_the_fermi_level_per_eV_per_atom_of_its_element": {"Rh 4d": 0.35, "Zn 3d": 0.008, "Sn 5s": 0.026, "Sn 5p": 0.1}}, "structure": {"cell": {"a": 4.328, "c": 5.324}, "sites": [["Rh", "1a", 0, 0, 0], ["Rh", "2d", "1/3", "2/3", 0.3332], ["Zn", "2d", "1/3", "2/3", 0.8494], ["Sn", "1b", 0, 0, 0.5]], "relaxed_in": "r²SCAN", "starting_structure": "a guess, made by putting other elements into another crystal's structure, and relaxing or resizing it with learned potentials"}, "ground_state": {"method": "r²SCAN", "program": "our DFT code", "energy_above_hull_meV_per_atom": 0, "magnetic_order": "none"}, "notes_on_the_results": {"notes": ["Within 1.5 eV of the Fermi level the density of states, per eV and atom and averaged over about 0.1 eV, is highest (1.83) at −1.25 eV. It stays above half of that from −2.63 to −0.93 eV, which reaches beyond those 1.5 eV. Within 1.5 eV of the Fermi level it is lowest (0.15) at +0.20 eV."]}, "run_times": {"this_property": ["Our DFT code, r²SCAN single point with density of states (6 atoms, 700 k-points, 4,212-point k-mesh for the density of states): 12 s on 16 vCPUs (AMD EPYC)."]}}